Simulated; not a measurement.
{"defect": "interstitial H", "place": "1.6 Å into the amorphous SiO₂ from interface 2, β-Ga₂O₃(-201) over amorphous SiO₂", "stack": "amorphous SiO₂ on β-Ga₂O₃(-201)", "series": ["interstitial H in a stack of amorphous SiO₂ on β-Ga₂O₃(-201), by its depth at interface 2, β-Ga₂O₃(-201) over amorphous SiO₂"], "model": "The clean cell has 249 atoms and is 10.6 × 10.6 Å in the plane. It repeats 14 Å of β-Ga₂O₃ and 13 Å of amorphous SiO₂, with no vacuum. The periodic stack has 14 Å of β-Ga₂O₃(-201), at its own lattice, and 13 Å of amorphous SiO₂, with two abrupt interfaces and no hydrogen. The glass was melted and quenched between the crystal's faces, with springs to keep the crystal whole, on the learned potential NEP89, and then annealed on the learned potential PET-MAD, while a restraint kept the layers from polarising along the normal. This one was chosen from 8 that r²SCAN relaxed, by their energies, gaps, built-in fields and odd coordinations. r²SCAN aged it by keeping whichever of 210 local disturbances lowered it, and relaxed its atoms and its period. In r²SCAN its highest filled orbital is a tail state, mostly on one O atom. It is one model of many possible local structures. In HSE06 the clean stack has filled states on O up to 0.4 eV over the crystal's valence edge, which can take a hole from a defect.", "method": "Plane-wave PAW DFT in our DFT code, with waves that fade out about a cutoff of 510 eV and end at 561, the one k-point (¼, ¼, ¼) and 0.01 eV of Gaussian smearing. The meta-GGA r²SCAN and the screened hybrid HSE06 each relaxed all the atoms, at a fixed lattice. The learned potential PET-MAD, which knows no charge, relaxed 74 starts near this site and proposed 26 forms. Rough neutral single points, and then the relaxed states' orbitals, suggested which charges could be stable with the Fermi level between about -0.4 and 5.8 eV on HSE06's scale below. No charge past ±4 was tried, nor past ±2 in a cell that differs from the clean one only by an O atom or an added H. r²SCAN relaxed the likeliest forms, and some that were built by rule, with the charge +1, 0 or −1. In each charge that it held, it also relaxed any new form among the lowest two that another learned potential found from those forms and 32 or more distortions. That search had two rounds, whose starts and forms are counted together, repeats included. The second had more and other distortions, and handed up to twice as many forms to r²SCAN. HSE06 relaxed the lowest of them and further starts, with the charge +1, 0 or −1. Each charge's lowest state was then solved again, in every functional, with a free spin and a search for lower electronic states. A charge counts only if it stays at the defect. Its periodic images are removed by this study's own solution of Komsa and Pasquarello's model, with a Gaussian charge and a fitted dipole between layers of calculated permittivity, lined up at the far atoms. As a check, HSE06 relaxed each state again in a cell of twice the area, without that search. A layer's band edges are calculated apart, in the same functional on a k-mesh, and lined up by the potential at its inner atoms. They are the bulk material's, and lack a thin layer's confinement, though a monolayer's are those of the lone sheet. A crystal's have r²SCAN's shift from spin–orbit coupling, which nothing else has, and a glass's lie in the tails of its bands. No energy has vibrations or temperature.", "known_errors": "Against 10 measured levels of dangling bonds at Si and SiC under SiO₂, HSE06 was 0.58 eV off on average (28% of the gap). That failed our check, as it did no better between like cases than predicting no change. On Si its +1/0 levels were on average 0.31 eV too low (28%), and its 0/−1 levels 0.13 eV too high (12%). On SiC those of a C adatom over a second-layer C, which may not be the measured centre, were 2.01 eV too high (62%). Against 46 measured levels of main-group defects in bulk crystals, placed in the middle of such stacks' channels, HSE06 gave a value for 43, and was 0.13 eV off on average (7% of the gap). That missed our marks, but beat predicting no change between like cases. Against 24 measured levels of transition metals placed likewise, HSE06 was 0.18 eV off on average (13% of the gap). That passed our check. Against 9 measured levels in insulators, which are less surely assigned, HSE06 gave a value for 7, and was 0.54 eV off on average (8% of the insulator's calculated gap), mostly too low. That missed our marks, but beat predicting no change between like cases. Against 36 measured valence offsets at insulators, HSE06 was 0.73 eV off on average (36% of their size), mostly too low. That missed our marks, but beat predicting no change between like cases. HSE06's isotropic hyperfine couplings were a median of 22% from 9 measured ones. That missed our marks, but beat predicting no change between like cases. This stack's HSE06 barrier for holes from β-Ga₂O₃ into amorphous SiO₂, as a mean over its interfaces, is 0.39 eV (39%) under the median of 3 laboratories' measurements, which span 0.8 eV. A 4×4 k-mesh moved r²SCAN's formation energies of seven defects by up to 0.03 eV (about 1%) in a stack on Si that is 12 Å wide, and a Si vacancy's by 0.18 eV (about 5%) in one of 11 Å. The search for forms had one round unless the method says two, and it can miss a lower one, above all in a glass. After one round, a harder search put some charge over 0.1 eV lower in r²SCAN in 18 of 70 random defects, by 0.55 eV on average (19% of those formation energies) and up to 1.3. After two, a third round did so in 8 of 50 others, by 0.47 eV on average (23% of those formation energies) and up to 1.0. A state with fewer than two unpaired electrons had our DFT code's light search for lower electronic states, and its standard one lowered none of 180 such states. In 139 defects, VASP's r²SCAN levels on the same structures differed by 0.02 eV on average (0.8% of the first layer's HSE06 gap).", "notes": ["In charge −1 the atoms ended in different forms in HSE06 and r²SCAN, so part of their difference is one of structure.", "In HSE06's charge 0 the H is no atom or hydride, but still a proton on an anion, and each electron beyond charge +1 lies on the stack's own atoms beside it.", "A cell of twice the area moves HSE06's energy of charge +1 by +0.18 eV, so the values aren't converged to better than that.", "The defect may have further levels in its own layer's wider gap, since a charge whose orbital lies in the bands of β-Ga₂O₃ can't be kept on it here.", "In charge +1 it lies 0.4 Å into the β-Ga₂O₃ from interface 2, β-Ga₂O₃(-201) over amorphous SiO₂.", "At a level outside the gap of β-Ga₂O₃, one of the two charges would in time give its carrier to those bands. It stays at the defect here, since this thin cell's gap is wider or its own atoms hold it."], "conventions": "Edges, levels and orbitals count from each functional's own valence edge of β-Ga₂O₃, where that layer comes nearest to the defect. A formation energy has the Fermi level there, and exchanges atoms with H₂ molecules. Atoms keep their numbers in the clean stack. The near atoms' places count from the defect's centre, with z across the layers. Each is at its periodic image nearest that, so a bond may cross the cell's edge. An IAO charge is an atom's charge in our DFT code's intrinsic atomic orbitals. A distortion includes any shift of whole layers against each other, which so small a cell can exaggerate.", "band_edges_eV": {"HSE06": {"β-Ga₂O₃": {"valence": 0.0, "conduction": 4.19}, "amorphous SiO₂": {"valence": -0.41, "conduction": 7.06}}, "HISS": {"β-Ga₂O₃": {"valence": 0.0, "conduction": 5.35}, "amorphous SiO₂": {"valence": -0.42, "conduction": 8.12}}, "TASK": {"β-Ga₂O₃": {"valence": 0.0, "conduction": 4.22}, "amorphous SiO₂": {"valence": -0.47, "conduction": 8.03}}, "r²SCAN": {"β-Ga₂O₃": {"valence": 0.0, "conduction": 3.02}, "amorphous SiO₂": {"valence": -0.39, "conduction": 5.98}}, "G₀W₀ from HSE06, in the bulk crystal, on HSE06's scale, with no like correction to the defect's levels": {"known_error": "G₀W₀'s edges aren't shown to be better than the hybrids'. It has no vertex terms or vibrations, its gap of Si is 1.41 eV, or 26% over the 1.12 measured at room temperature, and a start from r²SCAN made seven crystals' gaps 6 to 15% narrower.", "β-Ga₂O₃": {"valence": -1.09, "conduction": 4.38}}}, "lowest held charges as the Fermi level rises through the gap of β-Ga₂O₃": {"HSE06": ["+1", "−1"], "HISS": ["+1", "−1"], "TASK": ["+1", "−1"], "r²SCAN": ["+1", "−1"]}, "charge_transition_levels": [{"charges": "+1/0", "eV": {"HSE06": 5.77, "HISS": 6.37, "TASK": 5.89, "r²SCAN": 4.73}, "against β-Ga₂O₃": {"over the conduction edge": ["HSE06", "HISS", "TASK", "r²SCAN"]}, "in_HSE06": {"both_charges_can_be_the_lowest": false, "mass_weighted_distortion_angstrom_root_u": 22.8, "that without the shift of the whole β-Ga₂O₃ against the rest": 19.1, "note": "The two charges differ in their bonds, so the distortion and any relaxation energy include that rebonding, which may have a barrier.", "from the edges of β-Ga₂O₃, eV": {"over_valence": 5.77, "under_conduction": -1.58}, "from the edges of amorphous SiO₂, eV": {"over_valence": 6.18, "under_conduction": 1.29}, "at the fixed atoms of charge 0": {"vertical_level_eV": 1.64, "relaxation_energy_eV": 4.13}, "eV in a cell of twice the area": 5.58}}, {"charges": "+1/−1", "eV": {"HSE06": 3.86, "HISS": 4.46, "TASK": 3.46, "r²SCAN": 2.91}, "against β-Ga₂O₃": {"in the gap": ["HSE06", "HISS", "TASK", "r²SCAN"]}, "in_HSE06": {"both_charges_can_be_the_lowest": true, "mass_weighted_distortion_angstrom_root_u": 22.5, "that without the shift of the whole β-Ga₂O₃ against the rest": 19.5, "note": "The two charges differ in their bonds, so the distortion and any relaxation energy include that rebonding, which may have a barrier.", "from the edges of β-Ga₂O₃, eV": {"over_valence": 3.86, "under_conduction": 0.33}, "from the edges of amorphous SiO₂, eV": {"over_valence": 4.27, "under_conduction": 3.2}, "eV in a cell of twice the area": 3.77}}, {"charges": "0/−1", "eV": {"HSE06": 1.96, "HISS": 2.55, "TASK": 1.04, "r²SCAN": 1.09}, "against β-Ga₂O₃": {"in the gap": ["HSE06", "HISS", "TASK", "r²SCAN"]}, "in_HSE06": {"both_charges_can_be_the_lowest": false, "mass_weighted_distortion_angstrom_root_u": 10.7, "note": "The two charges differ in their bonds, so the distortion and any relaxation energy include that rebonding, which may have a barrier.", "from the edges of β-Ga₂O₃, eV": {"over_valence": 1.96, "under_conduction": 2.23}, "from the edges of amorphous SiO₂, eV": {"over_valence": 2.37, "under_conduction": 5.11}, "at the fixed atoms of charge 0": {"vertical_level_eV": 4.81, "relaxation_energy_eV": 2.86}, "at the fixed atoms of charge −1": {"vertical_level_eV": 0.74, "relaxation_energy_eV": 1.22}, "eV in a cell of twice the area": 1.95}}], "U = E(q+1) + E(q−1) − 2E(q), in eV, by q": {"0": {"HSE06": -3.81, "HISS": -3.82, "TASK": -4.85, "r²SCAN": -3.64}}, "charge_states": [{"charge": "+1", "formation_energy_eV": {"HSE06": -3.7, "HISS": -4.25, "r²SCAN": -2.78}, "in_HSE06": {"net_spin_moment_mu_B": 0, "atoms": [{"atom": "H250", "bonds_angstrom": {"O122": 0.969}, "iao_charge": 0.41}, {"atom": "Ga1", "bonds_angstrom": {"O146": 1.788, "O133": 1.79, "O150": 1.811, "O106": 2.091}, "bond_angles_degrees": [81.8, 85.6, 116.2, 117.9, 121.0, 125.6], "iao_charge": 1.18, "iao_charge_in_the_clean_stack": 1.19}, {"atom": "O199", "bonds_angstrom": {"Si172": 1.597, "Ga5": 1.785}, "bond_angles_degrees": [120.8], "iao_charge": -0.86, "iao_charge_in_the_clean_stack": -0.81}, {"atom": "Ga5", "bonds_angstrom": {"O146": 1.784, "O199": 1.785, "O147": 1.802}, "bond_angles_degrees": [109.2, 109.2, 114.6], "iao_charge": 1.25, "iao_charge_in_the_clean_stack": 1.21}, {"atom": "O134", "bonds_angstrom": {"Si172": 1.677, "Ga10": 2.002, "Ga6": 2.014}, "bond_angles_degrees": [101.0, 123.7, 128.7], "iao_charge": -0.82, "iao_charge_in_the_clean_stack": -0.79}, {"atom": "Ga11", "bonds_angstrom": {"O101": 1.914, "O148": 1.928, "O119": 1.946, "O105": 1.953, "O122": 2.064}, "iao_charge": 1.14, "iao_charge_in_the_clean_stack": 1.12}, {"atom": "O126", "bonds_angstrom": {"Si153": 1.67, "Ga10": 2.011, "Ga15": 2.035}, "bond_angles_degrees": [104.8, 114.9, 120.6], "iao_charge": -0.8, "iao_charge_in_the_clean_stack": -0.8}, {"atom": "O122", "bonds_angstrom": {"H250": 0.969, "Ga6": 2.008, "Ga11": 2.064, "Ga12": 2.096}, "bond_angles_degrees": [96.8, 98.3, 101.5, 114.8, 115.3, 125.3], "iao_charge": -0.69, "iao_charge_in_the_clean_stack": -0.84}], "new_bonds_angstrom": {"Ga1–O106": 2.09, "Ga12–O122": 2.1, "O122–H250": 0.97, "O134–Si172": 1.68}, "broken_bonds_angstrom": {"Ga1–O199": 3.75, "Ga5–O134": 3.06, "Ga11–O126": 2.36, "O122–Si172": 3.27}, "largest_move_of_a_host_atom_angstrom": {"within 5 Å": 1.33, "beyond": 1.21}, "included_correction_for_periodic_images_eV": 0.06, "near_atoms_angstrom": {"O188": [-0.49, -0.27, -0.48], "Si163": [-1.56, 0.89, -0.75], "Si160": [-0.65, -1.85, -0.89], "O223": [0.91, -2.3, -0.74], "O218": [-1.98, 1.65, 0.63], "O239": [-0.92, 1.98, -1.75], "Ga2": [0.08, -0.07, 2.93], "O244": [-1.73, -2.47, 0.13], "O143": [-0.51, -1.72, 2.55], "O148": [1.76, 0.48, 2.53], "O208": [-2.86, 0.17, -1.42], "O214": [1.98, 2.5, 0.16], "O194": [-1.17, -2.09, -2.43], "O131": [-1.14, 1.21, 3.14], "Ga4": [-2.16, -2.17, 1.87], "Si177": [2.45, -2.65, -1.09], "H250": [2.16, -2.37, 2.0], "O122": [2.16, -2.25, 2.96], "Ga11": [2.63, -0.5, 3.95], "Ga12": [0.37, -2.8, 3.91], "O105": [0.85, -0.88, 4.67], "Si153": [4.94, 0.04, 1.15], "O147": [-2.68, -3.86, 2.42], "O150": [3.87, 2.55, 2.57], "O126": [4.64, -0.08, 2.79], "Si172": [4.7, -2.9, 1.0], "O101": [3.23, 1.02, 4.94], "O134": [4.76, -2.89, 2.68], "Ga6": [3.36, -3.49, 3.99], "Ga10": [-4.88, -1.49, 3.75], "Ga15": [4.75, 1.56, 3.98], "O119": [3.84, -1.7, 4.88], "O199": [-4.96, -4.08, 0.46], "Ga5": [-3.84, -4.93, 1.55], "O133": [2.85, -5.09, 3.03], "Ga1": [4.43, 4.22, 3.01], "O146": [-4.46, 4.72, 2.75], "O106": [5.27, 3.31, 4.7]}}, "change of HSE06's formation energy in a cell of twice the area, eV": 0.18, "higher_forms_without_the_electronic_search": {"r²SCAN": [{"eV_higher": 0.42, "net_spin_moment_mu_B": 0, "new_bonds_angstrom": {"O122–H250": 0.98}, "broken_bonds_angstrom": {"Ga11–O122": 2.81}}, {"eV_higher": 0.63, "net_spin_moment_mu_B": 0, "new_bonds_angstrom": {"O143–H250": 0.97}}, {"eV_higher": 0.77, "net_spin_moment_mu_B": 0, "new_bonds_angstrom": {"O134–Si172": 1.85, "O242–H250": 0.97}}, {"eV_higher": 1.16, "net_spin_moment_mu_B": 0, "new_bonds_angstrom": {"O188–H250": 0.97}}]}}, {"charge": "0", "formation_energy_eV": {"HSE06": 2.07, "HISS": 2.11, "r²SCAN": 1.95}, "in_HSE06": {"net_spin_moment_mu_B": 1, "atoms": [{"atom": "H250", "bonds_angstrom": {"O188": 1.038}, "iao_charge": 0.33}, {"atom": "Ga2", "bonds_angstrom": {"O131": 1.84, "O143": 1.846, "O148": 1.85}, "bond_angles_degrees": [108.2, 108.7, 115.3], "iao_charge": 0.82, "iao_charge_in_the_clean_stack": 1.18}, {"atom": "O105", "bonds_angstrom": {"Ga17": 1.87, "Ga11": 1.913, "Ga12": 1.98}, "bond_angles_degrees": [113.8, 121.2, 121.4], "iao_charge": -0.76, "iao_charge_in_the_clean_stack": -0.74}], "new_bonds_angstrom": {"O188–H250": 1.04}, "broken_bonds_angstrom": {"Ga2–O105": 3.01}, "largest_move_of_a_host_atom_angstrom": {"within 5 Å": 0.76, "beyond": 0.28}, "hirshfeld_spins": {"Ga2": 0.42, "H250": 0.14, "O188": 0.09, "O143": 0.07}, "hyperfine_couplings_MHz": [{"atom": "Ga2", "isotope": "Ga-69", "isotropic": 2416.6, "principal_values": [2322.0, 2322.4, 2605.2]}, {"atom": "O188", "isotope": "O-17", "isotropic": -112.1, "principal_values": [-139.1, -98.7, -98.6]}, {"atom": "H250", "isotope": "H-1", "isotropic": 50.3, "principal_values": [25.0, 27.9, 98.0]}, {"atom": "O143", "isotope": "O-17", "isotropic": -69.0, "principal_values": [-90.9, -58.4, -57.6]}], "localised_orbitals": [{"eV": 2.43, "spin": "up", "filling": 1.0, "share_on_the_near_atoms": 0.91, "largest_shares": {"Ga2": 0.29, "H250": 0.27, "O143": 0.08, "O148": 0.07}}, {"eV": 4.66, "spin": "down", "filling": 0.0, "share_on_the_near_atoms": 0.72, "largest_shares": {"Ga2": 0.24, "H250": 0.2, "O143": 0.06, "O148": 0.05}}], "included_correction_for_periodic_images_eV": -0.05, "near_atoms_angstrom": {"H250": [0.0, 0.0, 0.0], "O188": [-0.58, -0.11, -0.85], "Ga2": [0.2, 0.08, 2.22], "Si163": [-1.81, 1.03, -0.86], "Si160": [-0.9, -1.83, -1.08], "O223": [0.66, -2.2, -1.15], "O218": [-2.06, 1.55, 0.62], "O244": [-1.78, -2.17, 0.18], "O214": [1.91, 2.36, 0.25], "O239": [-1.26, 2.18, -1.81], "O143": [-0.28, -1.66, 2.61], "O148": [1.95, 0.53, 2.62], "O208": [-3.02, 0.21, -1.52], "O131": [-0.93, 1.21, 3.14], "Ga4": [-1.97, -2.08, 2.04], "O194": [-1.58, -2.07, -2.53], "Si177": [2.19, -2.7, -1.3], "Ga12": [0.51, -2.71, 4.02], "Ga11": [2.84, -0.43, 3.99], "O105": [1.23, -1.05, 4.82], "Ga17": [0.14, 0.11, 5.8]}}, "change of HSE06's formation energy in a cell of twice the area, eV": 0.0}, {"charge": "−1", "formation_energy_eV": {"HSE06": 4.03, "HISS": 4.66, "r²SCAN": 3.03}, "in_HSE06": {"net_spin_moment_mu_B": 0, "atoms": [{"atom": "H250", "bonds_angstrom": {"Ga1": 1.525}, "iao_charge": -0.12}, {"atom": "Ga1", "bonds_angstrom": {"H250": 1.525, "O133": 1.865, "O146": 1.88, "O150": 1.95}, "bond_angles_degrees": [97.8, 100.5, 101.4, 103.1, 109.9, 137.9], "iao_charge": 0.87, "iao_charge_in_the_clean_stack": 1.19}, {"atom": "O199", "bonds_angstrom": {"Si172": 1.622, "Ga5": 1.855}, "bond_angles_degrees": [121.7], "iao_charge": -0.85, "iao_charge_in_the_clean_stack": -0.81}], "new_bonds_angstrom": {"Ga1–H250": 1.52}, "broken_bonds_angstrom": {"Ga1–O199": 2.37}, "largest_move_of_a_host_atom_angstrom": {"within 5 Å": 0.39, "beyond": 0.19}, "localised_orbitals": [{"eV": 1.39, "spin": "both", "filling": 1.0, "share_on_the_near_atoms": 0.87, "largest_shares": {"H250": 0.38, "O150": 0.1, "O199": 0.1, "O133": 0.1}}], "included_correction_for_periodic_images_eV": 0.06, "near_atoms_angstrom": {"O188": [-0.6, -0.19, -0.75], "Si163": [-1.7, 0.96, -0.82], "Si160": [-0.87, -1.77, -1.07], "O218": [-2.03, 1.64, 0.61], "O223": [0.65, -2.26, -1.29], "O244": [-1.77, -2.31, 0.14], "Ga2": [0.29, -0.07, 2.94], "O239": [-1.18, 2.1, -1.81], "O214": [1.9, 2.35, 0.18], "O143": [-0.27, -1.74, 2.54], "O148": [1.97, 0.47, 2.51], "O208": [-3.03, 0.23, -1.44], "O131": [-0.95, 1.2, 3.12], "Ga4": [-1.99, -2.11, 1.95], "O194": [-1.6, -2.09, -2.53], "Si177": [2.17, -2.76, -1.32], "Si172": [3.7, -2.76, 1.28], "O150": [3.96, 2.7, 2.7], "H250": [3.64, 4.42, 0.73], "O199": [4.74, -4.0, 1.18], "Ga5": [-4.39, -4.15, 2.31], "Ga1": [4.36, 4.5, 2.07], "O133": [3.04, -5.05, 3.26], "O146": [-4.47, 4.7, 2.7]}}, "change of HSE06's formation energy in a cell of twice the area, eV": -0.01, "higher_forms_without_the_electronic_search": {"r²SCAN": [{"eV_higher": 0.04, "net_spin_moment_mu_B": 0, "new_bonds_angstrom": {"Ga1–H250": 1.52}}, {"eV_higher": 1.91, "net_spin_moment_mu_B": 0, "new_bonds_angstrom": {"Si177–H250": 1.49}}, {"eV_higher": 2.06, "net_spin_moment_mu_B": 0, "new_bonds_angstrom": {"Ga11–H250": 1.73, "Ga12–H250": 1.69}, "broken_bonds_angstrom": {"Ga11–O122": 2.94}}]}}], "agreement_of_the_functionals": {"formation_energies_of_one_sign": "3 of 3"}, "run_times": ["r²SCAN relaxation in our DFT code (249 atoms): 51 s on 16 vCPUs (AMD EPYC).", "search of the defect's forms with the learned potential PET-MAD, 2 runs (250 atoms): 401 to 461 s each on 16 vCPUs (AMD EPYC, Intel Xeon).", "r²SCAN single point with a search for lower states in our DFT code (249 atoms): 101 s on 16 vCPUs (AMD EPYC).", "r²SCAN rough single points on the proposed forms in our DFT code, 8 runs (250 atoms): 48 to 273 s each on 16 vCPUs (AMD EPYC 9755, Intel Xeon, Intel Xeon 6975P-C).", "r²SCAN relaxation in our DFT code, 29 runs (249 to 250 atoms): 10 to 36 s each on one H100.", "relaxations with a learned potential, and not DFT, 6 runs (250 atoms): 6 to 19 s each on one shared H100.", "r²SCAN single point with a search for lower states in our DFT code, 3 runs (250 atoms): 12 to 23 s each on one H100.", "HSE06 relaxation in our DFT code (249 atoms): 293 s on 16 vCPUs (AMD EPYC).", "HSE06 single point with a search for lower states in our DFT code (249 atoms): 37 s on one H200.", "HSE06 relaxation in our DFT code, 7 runs (250 to 499 atoms): 15 to 88 s each on one H100.", "HSE06 single point with a search for lower states in our DFT code, 6 runs (250 atoms): 36 to 162 s each on one H100.", "HISS single point with a search for lower states in our DFT code, 4 runs (249 to 250 atoms): 53 to 61 s each on one H100.", "TASK single point with a search for lower states in our DFT code, 3 runs (250 atoms): 12 to 15 s each on one H100.", "TASK single point with a search for lower states in our DFT code (249 atoms): 143 s on 16 vCPUs (AMD EPYC).", "HSE06 relaxation in our DFT code (498 atoms): 26 s on one H200."]}